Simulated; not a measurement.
{"formula": "Al3Si2O7(OH)3", "space_group": "P-1", "property": "refractive index and optical absorption", "method": {"name": "r²SCAN by independent particles, moved to HSE06's gap, without excitons, local fields, phonons or spin–orbit coupling", "program": "dft", "known_error": "In our tests on 54 crystals with direct gaps over 1.2 eV, it missed the refractive index measured below the gap by 3% on average, while Abbe numbers were about a quarter too high, and absorption near the edge was often only half the measured."}, "notes": ["The onsets share the error of HSE06's gap. In our tests on 19 crystals other than halides to which it gave over 6 eV, HSE06 missed the measured gap, mostly an edge of absorption, by 0.65 eV on average, and was usually too narrow.", "The remaining notes are on the crystal's structure and ground state.", "The gap in r²SCAN is typically 20 to 30% too narrow, by our tests."], "structure": {"cell": {"a": 6.096, "b": 7.276, "c": 7.722, "alpha": 64.41, "beta": 88.66, "gamma": 87.02}, "sites": [["Al", "2i", 0.1472, 0.1512, 0.3963], ["Al", "2i", 0.2849, 0.2526, 0.0082], ["Al", "2i", 0.3519, 0.3489, 0.6059], ["H", "2i", 0.1108, 0.5017, 0.1292], ["H", "2i", 0.1979, 0.7668, 0.0127], ["H", "2i", 0.3804, 0.996, 0.8688], ["Si", "2i", 0.1413, 0.7781, 0.2944], ["Si", "2i", 0.3655, 0.7258, 0.7102], ["O", "2i", 0.0697, 0.756, 0.0983], ["O", "2i", 0.0716, 0.282, 0.5636], ["O", "2i", 0.1387, 0.3609, 0.153], ["O", "2i", 0.1587, 0.888, 0.6035], ["O", "2i", 0.2115, 0.011, 0.232], ["O", "2i", 0.2968, 0.4902, 0.772], ["O", "2i", 0.3418, 0.6105, 0.3976], ["O", "2i", 0.3601, 0.1381, 0.8473], ["O", "2i", 0.4265, 0.2174, 0.4404], ["O", "2i", 0.4336, 0.7526, 0.8999]], "relaxed_in": "r²SCAN", "starting_structure": "a measured one from the Crystallography Open Database"}, "values": {"refractive_index_at_long_wavelengths": 1.64, "electronic_permittivity": 2.68, "refractive_index_at_589_nm": 1.65, "refractive_index_at_589_nm_by_polarisation": {"at 42° from a": 1.63, "at 52° from a": 1.65, "at 30° from b": 1.66}, "birefringence_at_long_wavelengths": 0.034, "birefringence_at_589_nm": 0.034, "abbe_number": 93, "onset_of_direct_absorption_at_1_per_μm_eV": 7.98, "onset_above_band_gap_eV": 0.31, "onset_of_direct_absorption_at_10_per_μm_eV": 8.9, "direct_absorption_at_589_nm_per_μm": 0, "efficiency_of_an_ideal_solar_cell_0.5_μm_thick_by_direct_absorption_percent": 0.0}, "ground_state": {"method": "r²SCAN", "program": "dft", "energy_above_hull_meV_per_atom": 11, "magnetic_order": "none"}, "notes_on_the_results": {"notes": ["Every transition is moved up by 1.13 eV, which makes the least direct gap 7.81 eV, as in HSE06. The band gap in HSE06 is 7.67 eV, and without phonons nothing is absorbed between the two.", "The transition across r²SCAN's least direct gap, at Γ, is forbidden or nearly so: its Kane energy 2|p|²/m is under 0.01 eV. The first transition at that point whose mean Kane energy is 1 eV or more lies 0.04 eV higher.", "Some polarisation reaches 1 per μm at 7.86 eV, and at 8.42 eV all of them do, a spread of 0.56 eV. The first polarisation lies at 21° from a and the last at 54° from b, 89° apart.", "The remaining notes are on the crystal's structure and ground state.", "The crystal's relaxation began in space group P1 with 36 atoms in the primitive cell, and ended within 0.03 Å of the higher symmetry of space group P-1."]}, "run_times": {"this_property": ["HSE06 single point with band energies (36 atoms, 3×3×3 k-mesh, bands at 7 k-points): 43 s on 16 vCPUs (AMD EPYC).", "r²SCAN single point with independent-particle optics, 2 runs (36 atoms, 60 k-points): 25 s (1 k-point for the optics, 64 empty bands) and 5.7 min (90 empty bands) on 16 vCPUs (AMD EPYC).", "Together these used 1.8 vCPU-hours."]}}